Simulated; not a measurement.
{"formula": "HgCd2NpO6", "space_group": "R3", "property": "band gap", "method": {"name": "HSE06, without phonons or spin–orbit coupling", "program": "dft", "known_error": "We have no test on such magnets, and in our tests on four magnetic dioxides of actinides HSE06 missed the measured gap by 0.3 eV on average."}, "notes": ["Whether the gap is direct is judged in the zone of the magnetic cell, which is twice as large as the crystal's primitive cell and folds its bands.", "Spin–orbit coupling, which is left out, splits a partly filled f shell, and may change this gap markedly.", "The remaining notes are on the crystal's structure and ground state.", "A partly filled 5f shell has several states in r²SCAN, and a calculation can end in one that is up to 0.1 eV per atom above the lowest, with another gap and another ranking of the magnetic orders.", "The ground state's moments on neptunium are the spins alone, without the orbital moments that spin–orbit coupling brings. The real moments on neptunium, and their order, may be quite different, or they may vanish.", "r²SCAN puts the filled 5f levels of neptunium too high and the empty ones too low, so the real gap may be much wider than r²SCAN's, as it was by 1.5 to 2 eV in our tests of three dioxides.", "r²SCAN can choose the wrong magnetic order, or give one to a crystal that really has none."], "values": {"band_gap_eV": 3.01, "gap_type": "direct", "least_direct_gap_eV": 3.01, "band_gap_with_spin_orbit_eV": null}, "structure": {"cell": {"a": 5.717, "c": 15.08}, "sites": [["Hg", "3a", 0, 0, 0], ["Cd", "3a", 0, 0, 0.2148], ["Cd", "3a", 0, 0, 0.7253], ["Np", "3a", 0, 0, 0.5118], ["O", "9b", 0.0068, 0.721, 0.599], ["O", "9b", 0.0378, 0.3415, 0.1076]], "relaxed_in": "r²SCAN", "starting_structure": "a calculated one from the Alexandria database"}, "ground_state": {"method": "r²SCAN", "program": "dft", "energy_above_hull_meV_per_atom": 68, "band_gap_eV": 1.78, "band_gap_with_spin_orbit_eV": 1.62, "magnetic_order": "antiferromagnetic"}, "notes_on_the_results": {"notes": ["HSE06 with spin–orbit coupling isn't set up here for magnets. The change that the coupling makes in r²SCAN would leave a gap of 2.85 eV, but what it does to this partly filled shell there needn't hold in HSE06."]}, "run_times": {"this_property": ["HSE06 single point with band energies, 2 runs (20 atoms, 24 k-points, bands at 7 k-points, spin-polarised): 7.5 to 13 min each on 16 vCPUs (Intel Xeon).", "PBEsol+U single point, 2 runs (20 atoms, 8 k-points, spin-polarised): 35 to 37 s each on 4 vCPUs (Intel Xeon).", "PBEsol+U search for the lowest filling of the orbitals (20 atoms, 8 k-points, spin-polarised, light settings): 34 s on 4 vCPUs (Intel Xeon).", "Together these used 5.6 vCPU-hours."]}}